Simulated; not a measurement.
{"formula": "Y(SeO3)F", "space_group": "P2_1/c", "property": "Seebeck coefficient against doping and temperature", "of": {"carriers": "electrons"}, "method": {"name": "Boltzmann equation at a constant relaxation time, on HSE06's bands with spin–orbit coupling, as our own script fitted them to its levels and r²SCAN's", "program": "The DFT code and BoltzTraP2 26.3.1", "known_error": "In our only tests with gaps over 1 eV in r²SCAN, on three oxides and TiCoSb, whose gaps reach 2.2 eV, it fell short of all 14 measured coefficients, typically by a third."}, "notes": ["BoltzTraP2 interpolated the bands from 201 k-points that symmetry leaves distinct, and misses further points near the edges by about 1 meV.", "Each mass is that of one parabolic band with as many electrons and the same conductivity or Seebeck coefficient.", "The values without an axis are for grains of all orientations side by side. In so low a symmetry the axes are the conductivity's principal ones, which are found anew at each doping and temperature.", "While one sign of carrier conducts, the coefficient depends on how the relaxation time changes with energy, and not on its length. The second set of values has scattering in proportion to the density of states, which in doped crystals missed measurements by more, nearly always falling short, and sometimes had the wrong sign.", "The highest power factor is sought among the dopings of 10¹⁷ to 10²¹ per cm³ that give the coefficient the carriers' own sign, and leave the Fermi level within 0.5 eV of the gap.", "Doping only moves the Fermi level in the static crystal's bands, which is crude at 10²¹ per cm³. Phonon drag and polarons are left out, and whether the crystal can be so doped or so heated isn't calculated.", "The remaining notes are on the crystal's structure and ground state.", "The gap in r²SCAN is typically 20 to 30% too narrow, by our tests."], "values": {"net_doping_per_cm3": [1e+18, 1e+19, 1e+20, 1e+21], "seebeck_coefficient_microvolt_per_K": {"300 K": [-610, -413, -228, -84], "600 K": [-713, -515, -320, -140], "900 K": [-762, -564, -366, -176]}, "seebeck_coefficient_with_scattering_by_density_of_states_microvolt_per_K": {"300 K": [-516, -321, -146, -31], "600 K": [-632, -434, -242, -80], "900 K": [-696, -498, -302, -124]}, "seebeck_coefficient_by_axis_microvolt_per_K": {"best conducting": {"300 K": [-610, -414, -228, -87], "600 K": [-717, -519, -323, -145], "900 K": [-766, -567, -370, -179]}, "second": {"300 K": [-614, -417, -232, -83], "600 K": [-709, -511, -314, -128], "900 K": [-748, -550, -352, -156]}, "third": {"300 K": [-600, -403, -218, -69], "600 K": [-706, -508, -313, -143], "900 K": [-773, -575, -378, -197]}}, "conductivity_over_relaxation_time_1e18_per_ohm_m_s": {"300 K": [0.017, 0.17, 1.6, 14], "600 K": [0.014, 0.14, 1.3, 12], "900 K": [0.011, 0.11, 1.1, 9.6]}, "conductivity_over_relaxation_time_by_axis_1e18_per_ohm_m_s": {"best conducting": {"300 K": [0.029, 0.29, 2.9, 24], "600 K": [0.024, 0.24, 2.4, 21], "900 K": [0.02, 0.2, 1.9, 17]}, "second": {"300 K": [0.014, 0.14, 1.4, 12], "600 K": [0.011, 0.11, 1.1, 9.6], "900 K": [0.0088, 0.088, 0.87, 7.5]}, "third": {"300 K": [0.0073, 0.073, 0.7, 5.1], "600 K": [0.0054, 0.054, 0.53, 4.3], "900 K": [0.0044, 0.044, 0.43, 3.9]}}, "fermi_level_above_the_conduction_band_bottom_eV": {"300 K": [-0.11, -0.05, 0.02, 0.13], "600 K": [-0.29, -0.17, -0.05, 0.1], "900 K": [-0.5, -0.33, -0.14, 0.06]}, "conductivity_mass_in_electron_masses": {"300 K": [1.7, 1.7, 1.7, 2.0], "600 K": [2.1, 2.1, 2.1, 2.4], "900 K": [2.6, 2.6, 2.6, 2.9]}, "seebeck_mass_in_electron_masses": {"300 K": [2.5, 2.5, 2.6, 2.9], "600 K": [2.7, 2.7, 2.8, 2.8], "900 K": [2.7, 2.7, 2.7, 2.6]}, "highest_power_factor_over_relaxation_time_1e10_W_per_m_K2_s": {"300 K": 11, "600 K": 23, "900 K": 30}, "doping_at_that_power_factor_per_cm3": {"300 K": 4e+20, "600 K": 7e+20, "900 K": 9e+20}, "seebeck_coefficient_at_that_power_factor_microvolt_per_K": {"300 K": -132, "600 K": -165, "900 K": -182}, "gap_of_these_bands_eV": 5.81}, "structure": {"cell": {"a": 6.589, "b": 6.911, "c": 7.193, "beta": 98.97}, "sites": [["Y", "4e", 0.1407, 0.1399, 0.324], ["Se", "4e", 0.3522, 0.6181, 0.2893], ["O", "4e", 0.1761, 0.032, 0.6495], ["O", "4e", 0.1781, 0.6957, 0.7804], ["O", "4e", 0.488, 0.1848, 0.3602], ["F", "4e", 0.166, 0.1167, 0.0241]], "relaxed_in": "r²SCAN", "starting_structure": "a calculated one from the Materials Project"}, "ground_state": {"method": "r²SCAN", "program": "dft", "energy_above_hull_meV_per_atom": 3, "magnetic_order": "none"}, "notes_on_the_results": {"notes": ["The bands are r²SCAN's, corrected by a fit to HSE06's own levels at 36 k-points. Near the edges the fit misses a point that is left out of it by about 1 meV, on average.", "The bands have a gap of 5.81 eV, against a gap of 4.81 eV in r²SCAN with spin–orbit coupling.", "Within 0.3 eV of their bottom, the conduction bands have minima at the zone-boundary point k = (0, 0.5, 0.5) (one valley) and at the zone-boundary point k = (0, 0.5, 0.5) (one valley, 0.04 eV higher). Here k is in the reciprocal axes of the conventional cell. Valleys with a barrier of under 15 meV between them count as one."]}, "run_times": {"this_property": ["r²SCAN+SOC single point with band energies, 6 runs (24 atoms, 36 k-points): from 18 s (bands at 6 k-points) to 52 s (bands at 61 k-points) on 16 vCPUs (AMD EPYC), summing to 3.8 min.", "Gaussian-process model of a hybrid's correction to the bands, 3 runs: 1 to 2 s each on 4 vCPUs (AMD EPYC), summing to 5 s.", "HSE06+SOC single point with band energies, 4 runs (24 atoms, 12 k-points, light settings): from 65 s (bands at 6 k-points) to 86 s (bands at 9 k-points) on 32 vCPUs (AMD EPYC), summing to 5.0 min.", "BoltzTraP2, band interpolation and Boltzmann transport (24 atoms, 13 bands, 201 irreducible k-points): 4 s on 4 vCPUs (AMD EPYC).", "BoltzTraP2, band interpolation and search for valleys (24 atoms, 13 bands, 201 irreducible k-points): 3 s on 4 vCPUs (AMD EPYC).", "Together these used 3.7 vCPU-hours."]}}